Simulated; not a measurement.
{"formula": "Na2Hf(BO3)2", "space_group": "R-3", "property": "band gap", "method": {"name": "HSE06, without phonons or spin–orbit coupling, but for the values that name the coupling", "program": "dft"}, "notes": ["The change that spin–orbit coupling makes to the gap is from HSE06 made self-consistent with it.", "Coordinates of k are in the reciprocal axes of the conventional cell."], "values": {"band_gap_eV": 6.64, "gap_type": "indirect", "valence_top_at": "zone-boundary point k = (0.5, 0, 0.5)", "conduction_bottom_at": "Γ", "least_direct_gap_eV": 6.83, "least_direct_gap_at": "Γ", "band_gap_with_spin_orbit_eV": 6.64, "least_direct_gap_with_spin_orbit_eV": 6.83}, "structure": {"cell": {"a": 5.061, "c": 16.519}, "sites": [["Na", "6c", 0, 0, 0.1983], ["Hf", "3a", 0, 0, 0], ["B", "6c", 0, 0, 0.409], ["O", "18f", 0.0318, 0.4398, 0.2568]], "relaxed_in": "r²SCAN", "starting_structure": "a guess, made by putting other elements into another crystal's structure, and relaxing or resizing it with learned potentials"}, "ground_state": {"method": "r²SCAN", "program": "dft", "energy_above_hull_meV_per_atom": 0, "band_gap_eV": 5.49, "band_gap_with_spin_orbit_eV": 5.48, "magnetic_order": "none"}, "notes_on_the_results": {"on_the_method": {"known_error": "In our tests on 19 crystals other than halides to which it gave over 6 eV, HSE06 missed the measured gap, mostly an edge of absorption, by 0.65 eV on average, and was usually too narrow."}}, "run_times": {"this_property": ["HSE06 single point with band energies (11 atoms, 50 k-points, bands at 3 k-points): 7 s on 16 vCPUs (AMD EPYC).", "HSE06 single point (11 atoms, 32 k-points): 6 s on 16 vCPUs (AMD EPYC).", "HSE06+SOC single point (11 atoms, 32 k-points): 28 s on 16 vCPUs (AMD EPYC).", "Together these used 11 vCPU-minutes."]}}